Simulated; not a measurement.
{"formula": "BaIrAs", "space_group": "P2_13", "property": "electric field gradients and quadrupole couplings", "method": {"name": "r²SCAN+rVV10", "program": "dft", "known_error": "These runs use's own PAW data, which differ from the ground state's."}, "notes": ["The gradients are for atoms at rest. Vzz is the tensor's principal value of largest size. A coupling is the size of eQVzz/h, for the isotope's tabulated quadrupole moment Q (Stone, IAEA, INDC(NDS)-0833, 2021).", "Spin–orbit coupling is left out, which can move the gradients at and beside Ir. In our tests it moved some heavy elements' by next to nothing, and Bi's in Bi₂Se₃ by over half."], "caution": "Some of these results are doubtful; see the notes after them.", "values": {"sites": {"Ba": {"Vzz_1e21_V_per_m2": -4.71, "asymmetry": 0.0, "isotope": "137Ba", "quadrupole_coupling_size_MHz": 26.9, "highest_NQR_line_MHz": 13.4}, "Ir": {"Vzz_1e21_V_per_m2": 29.1, "asymmetry": 0.0, "Vzz_axis": "along ⟨111⟩", "isotope": "191Ir", "quadrupole_coupling_size_MHz": 573, "highest_NQR_line_MHz": 287}, "As": {"Vzz_1e21_V_per_m2": 7.13, "asymmetry": 0.0, "isotope": "75As", "quadrupole_coupling_size_MHz": 53.7, "highest_NQR_line_MHz": 26.8}}}, "structure": {"cell": {"a": 6.666}, "sites": [["Ba", "4a", 0.1166, 0.1166, 0.1166], ["Ir", "4a", 0.8433, 0.8433, 0.8433], ["As", "4a", 0.4067, 0.4067, 0.4067]], "relaxed_in": "r²SCAN+rVV10", "starting_structure": "a calculated one, made by putting other elements into a structure from the Materials Project or the Crystallography Open Database and relaxing it with the learned potential PET-OMat"}, "ground_state": {"method": "r²SCAN+rVV10", "program": "dft", "energy_above_hull_meV_per_atom": 0, "magnetic_order": "none"}, "notes_on_the_results": {"notes": ["Among the atoms of Ir, Vzz lies along 4 different directions.", "By Löwdin's projections in the DFT code, Ir's d orbitals hold 8.19 electrons, and dxy + dx²−y² − (dxz + dyz)/2 − dz² is −0.41, with z along the axis of Vzz. These counts move charge from anions to cations, so they compare only between sites with like neighbours, and to about 0.03 electron. A positive imbalance makes Vzz more positive, but uneven p orbitals, which aren't counted, often outweigh it.", "The gradient at Ir is less sure than the known error says.", "At Ba and As, a coarser mesh of k-points may change the gradient by up to a quarter, or by 0.04 × 10²¹ V/m² where it is small."]}, "run_times": {"this_property": ["r²SCAN+rVV10 single point with electric field gradients (12 atoms, 686 k-points): 47 s on 4 vCPUs (Intel Xeon).", "r²SCAN+rVV10 single point with electric field gradients on a coarser k-mesh as a check (12 atoms, 432 k-points): 39 s on 4 vCPUs (Intel Xeon).", "r²SCAN+rVV10 single point (12 atoms, 432 k-points): 23 s on 16 vCPUs (AMD EPYC).", "Together these used 12 vCPU-minutes."]}}